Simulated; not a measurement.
{"formula": "Y8PtAs3Se4", "space_group": "R-3m", "property": "Bader charges", "method": {"name": "r²SCAN, with Bader's analysis of the density", "program": "our DFT code", "known_error": "In our tests on over 100 crystals, our DFT code's and VASP's mean charges of an element differed by 0.01 e in the median, and by about 0.3 e at most, in perchlorates, where our DFT code's match a calculation with all the electrons."}, "notes": ["A Bader charge is not an oxidation state: in a salt it's usually smaller, and in an alloy it also counts how the atoms share the space.", "Our own script averages the atoms' charges, and gives any maximum of the density on a bond between two like atoms of a non-metal or metalloid to those atoms.", "Electrons between the atoms, as in an electride, count as an atom's unless the density has a maximum there.", "The values leave out spin–orbit coupling."], "caution": "The crystal's structure or ground state is in some doubt; see the notes after the results.", "structure": {"cell": {"a": 8.18, "c": 20.275}, "sites": [["Y", "6c", 0, 0, 0.2544], ["Y", "18h", 0.1638, 0.8362, 0.079], ["Pt", "3a", 0, 0, 0], ["As", "9e", 0.5, 0, 0], ["Se", "3b", 0, 0, 0.5], ["Se", "9d", 0.5, 0, 0.5]], "relaxed_in": "r²SCAN", "starting_structure": "a calculated one from the Alexandria database"}, "values": {"mean_charges_e": {"Y": 1.78, "Pt": -2.33, "As": -1.95, "Se": -1.53}, "mean_basin_volumes_Å3": {"Y": 15.7, "Pt": 35.2, "As": 33.2, "Se": 32.7}}, "ground_state": {"method": "r²SCAN", "program": "our DFT code", "energy_above_hull_meV_per_atom": 31, "magnetic_order": "ferromagnetic", "kind_of_order_is_decided_in_this_method": false}, "notes_on_the_results": {"notes": ["The remaining notes are on the crystal's structure and ground state.", "The magnetic order is undecided, since the lowest states are too close to rank with confidence. DFT often gives a metal weak moments that the real one lacks, so this one's may not be real."]}, "run_times": {"this_property": ["Our DFT code, r²SCAN single point with Bader charges (16 atoms, 8×8×8 k-mesh, spin-polarised): 3.0 min on 16 vCPUs (Intel Xeon)."]}}